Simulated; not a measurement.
{"formula": "CdGa2Br2Cl6", "space_group": "P-3", "property": "effective masses", "method": {"name": "r²SCAN+rVV10 without spin–orbit coupling or phonons, as the bare bands' conductivity masses, averaged over each edge's carriers at 300 K", "program": "The DFT code and BoltzTraP2 26.3.1", "known_error": "We have no test on bands as narrow as its holes', whose masses depend strongly on the functional, and whose real carriers often hop as small polarons, while in our tests the electrons' masses of 12 semiconductors were 8% off HSE06's."}, "notes": ["A carrier's mass is the harmonic mean over directions.", "The distance to the next band is the least at one k-point, among the states within 0.1 eV of the edge.", "Values are capped at 50 mₑ. A heavier mass is only rough, and the interpolation's noise can make it far too light.", "Coordinates of k are in the reciprocal axes of the conventional cell.", "The remaining notes are on the crystal's structure and ground state.", "The gap of a halide in r²SCAN+rVV10 is typically 25 to 35% too narrow, by our tests."], "caution": "The crystal's structure or ground state is in some doubt; see the notes after the results.", "structure": {"cell": {"a": 6.327, "c": 9.194}, "sites": [["Cd", "1a", 0, 0, 0], ["Ga", "2d", "1/3", "2/3", 0.2546], ["Br", "2d", "1/3", "2/3", 0.4995], ["Cl", "6g", 0.0027, 0.343, 0.1649]], "relaxed_in": "r²SCAN+rVV10", "starting_structure": "a calculated one from the Alexandria database"}, "values": {"electron_mass_mₑ": 0.48, "electron_masses_by_direction_mₑ": {"in the ab plane": 0.51, "along c": 0.42}, "electron_density_of_states_mass_mₑ": 0.47, "effective_density_of_conduction_states_at_300_K_per_cm3": 8e+18, "conduction_bottom_at": "Γ", "distance_to_the_next_conduction_band_eV": 1.39, "hole_mass_mₑ": 4.2, "hole_masses_by_direction_mₑ": {"in the ab plane": 2.8, "along c": "over 50"}, "hole_density_of_states_mass_mₑ": 7.1, "effective_density_of_valence_states_at_300_K_per_cm3": 4.7e+20, "valence_top_at": "near k = (0.67, −0.33, 0.42)", "distance_to_the_next_valence_band_eV": 0.41}, "ground_state": {"method": "r²SCAN+rVV10", "program": "dft", "energy_above_hull_meV_per_atom": 36, "magnetic_order": "none"}, "notes_on_the_results": {"notes": ["Holes, whose edge lies at a point near k = (0.67, −0.33, 0.42): 2.82 mₑ in the ab plane and 310 along c, with a harmonic mean of 4.22. Their density-of-states mass, with all bands and valleys, is 7.07 mₑ. At the edge's own wavevector, the next band lies 0.82 eV lower. Among the states within 0.1 eV of the edge, that vertical distance falls to about 0.41 eV.", "The remaining notes are on the crystal's structure and ground state.", "The crystal's relaxation moved far from the starting structure."]}, "run_times": {"this_property": ["r²SCAN+rVV10 single point with band energies, 5 runs (11 atoms, 36 k-points): from 4 s (bands at 91 k-points) to 12 s (bands at 248 k-points) on 16 vCPUs, summing to 36 s.", "r²SCAN+rVV10 single point with band energies, 2 runs (11 atoms, 36 k-points): 8 s (bands at 3 k-points) and 8 s (bands at 1 k-point) on 4 vCPUs (Intel Xeon).", "BoltzTraP2, band interpolation and Boltzmann transport (11 atoms, 3 bands, 340 irreducible k-points): 10 s on 4 vCPUs (AMD EPYC).", "Together these used 11 vCPU-minutes."]}}